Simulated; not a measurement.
{"material": "amorphous Al₄₆Si₂₉B₁₄Ca₁₁ oxide", "family": "silicate glasses and oxynitrides", "design": {"base": "Al", "second": "Si", "second_percent": 29, "third": "B", "third_percent": 14, "fourth": "Ca", "fourth_percent": 11, "nitrogen": 0}, "nominal_atomic_percent": {"Al": 17.76, "B": 5.41, "Ca": 4.25, "O": 61.39, "Si": 11.2}, "method": "The learned potential PET-MAD-S 1.6 cooled 6 melts of about 98 atoms (starting temperature 4100 to 4400 K) at 110 to 120 K/ps, with its pressure corrected to DFT's, to 45% of their starting temperature, and then to 300 K in a few ps. r²SCAN+rVV10 then relaxed each glass's atoms and volume at 0 K. Springs kept the hot anions from pairing. So fast a quench leaves more disorder than a real glass has, and the composition may really crystallise or unmix. VASP then calculated the cells in r²SCAN+rVV10 at one k-point, without spin. A cell counts as relaxed if no force is over 0.15 eV/Å. A learned potential proposes how the ions follow a strain or a field, and directions in which it slides are pinned. That can leave one cell's modulus a fifth too high. The moduli are Voigt's averages, an upper bound. Neighbours are counted within 1.32 times the cation's usual distance to its three nearest anions, and their means are over the cations. The mean bond length averages each kind of bond's median. The formation energy is from the elements' crystals and molecules, whose runs had their own cutoff and k-meshes, with no correction. The electrons' responses are plain r²SCAN's. The spectrum is of independent electrons on a finer mesh, with the empty bands raised by HSE06's shift. Tauc's line is fitted where α is 30,000 to 200,000 per cm, and no gap is given where it ends well below the cells' lowest transitions. The index is at 633 nm, from ε∞ in a finite field, with that spectrum's dispersion.", "check_against_measurements": {"summary": "Against measurements on dense films and bulk glasses of oxides and oxynitrides, this method's mean error, and its root-mean-square error in a change, were: density 1% low and 5% (45 cases); Young's modulus 18% low and 21% (29 cases); index 1% high and 3% (34 cases); dielectric constant κ 3% low and 37% (76 cases); Tauc gap 13% low and 23% (31 cases, and 1 with no value). Over amorphous materials of all sorts, they were 1% high and 2% for 50 bond lengths, and 1% high and 13% for 53 coordination numbers. No formation energy or thermal conductivity was compared.", "properties": {"density": {"bar": "met", "least_change_taken_as_resolved": "12%"}, "Young's modulus": {"bar": "missed, with an error in a change of 21% (23% among films), against a bar of 11% and 64% for predicting no change", "least_change_taken_as_resolved": "26%"}, "refractive index": {"bar": "missed, with an error in a change of 4.1% among films, against a bar of 3.5% and 19% for predicting no change", "least_change_taken_as_resolved": "7%"}, "dielectric constant κ": {"bar": "missed, with an error in a change of 37% (45% among films), against a bar of 15% and 90% for predicting no change", "least_change_taken_as_resolved": "45%"}, "Tauc gap": {"bar": "missed, with an error in a change of 23%, against a bar of 9% and 39% for predicting no change", "least_change_taken_as_resolved": "26%"}, "mean bond length": {"bar": "missed, with an error in a change of 2.7% among films, against a bar of 2% and 22% for predicting no change", "least_change_taken_as_resolved": "4%"}, "mean coordination number": {"bar": "missed, with an error in a change of 13% (15% among films), against a bar of 10% and 69% for predicting no change", "least_change_taken_as_resolved": "17%"}}}, "caution": "Some of these results are doubtful; see the notes after them.", "density_g_per_cm3": {"mean": 2.589, "standard_error": 0.053, "cells": 6}, "youngs_modulus_gpa": {"mean": 80.106, "standard_error": 5.936, "cells": 5}, "refractive_index": {"mean": 1.566, "standard_error": 0.016, "cells": 4}, "static_dielectric_constant": {"mean": 6.597, "standard_error": 0.2, "cells": 4}, "tauc_gap_ev": {"mean": 6.482, "standard_error": 0.089, "cells": 4}, "mean_coordination": {"mean": 4.247, "standard_error": 0.031, "cells": 6}, "mean_bond_length_angstrom": {"mean": 1.8, "standard_error": 0.006, "cells": 6}, "formation_energy_ev_per_atom": {"mean": -3.051, "standard_error": 0.005, "cells": 6}, "reuss_lower_bound_on_youngs_modulus_gpa": 68.259, "neighbours": {"Al": {"O": {"number": 4.26, "median_distance_angstrom": 1.774}}, "B": {"O": {"number": 2.969, "median_distance_angstrom": 1.373}}, "Ca": {"O": {"number": 6.44, "median_distance_angstrom": 2.409}}, "O": {"Al": {"number": 1.227, "median_distance_angstrom": 1.774}, "B": {"number": 0.263, "median_distance_angstrom": 1.373}, "Ca": {"number": 0.446, "median_distance_angstrom": 2.409}, "Si": {"number": 0.734, "median_distance_angstrom": 1.627}}, "Si": {"O": {"number": 4.015, "median_distance_angstrom": 1.627}}}, "spectrum": {"note": "Near and below the gap it includes the defect states that so fast a quench leaves.", "photon_energy_ev": [5.5, 6.0, 6.5, 7.0, 7.5, 8.0, 8.5, 9.0, 9.5], "epsilon_2": [0.0, 0.005, 0.032, 0.088, 0.208, 0.368, 0.644, 1.002, 1.364]}, "notes_on_the_results": {"known_limit": "Over the 6 cells of amorphous Al₄₆Si₂₉B₁₄Ca₁₁ oxide, 3 of the 32 B atoms have only two neighbours. The learned potential's fast quench often leaves such atoms, so boron's coordination here, and the properties that depend on it, needn't be a real glass's.", "remarks": ["Cell 1 gave no elastic constants. They came out unstable, which this method's noise can cause.", "HSE06's highest filled and lowest empty levels at Γ, which may be a defect's, lie 6.08, 5.88, 5.62, 5.78 eV apart in the cells. It puts the six levels on each side of the gap 1.19 eV further apart, on average, than r²SCAN does.", "Tauc's line is fitted to the cells' mean r²SCAN spectrum of independent electrons, raised by that much, where α is 30,000 to 200,000 cm⁻¹. α first reaches 10,000 cm⁻¹ at 6.80 eV and 100,000 cm⁻¹ at 8.15 eV.", "The cells' own indices are 1.544, 1.541, 1.611, 1.569, and those cells' mean density is 2.564 g/cm³."]}, "run_times": ["melt and quench on the learned potential PET-MAD-S 1.6 (with VASP's single points, to correct its pressure), 6 runs (96 to 101 atoms): 4,378 to 6,120 s each on 4 vCPUs (AMD EPYC, Intel Xeon).", "r²SCAN+rVV10 relaxation in VASP, 6 runs (96 to 101 atoms): 286 to 486 s each on 16 vCPUs (AMD EPYC, Intel Xeon).", "r²SCAN response to a field in VASP, 4 runs (96 to 101 atoms): 1,073 to 1,698 s each on 16 vCPUs (AMD EPYC).", "r²SCAN response to a field in VASP (again, by damped steps, as the Born charges had missed their sum rule), 2 runs (96 to 101 atoms): 1,973 to 2,256 s each on 16 vCPUs (AMD EPYC).", "r²SCAN+rVV10 force constants in VASP, 4 runs (96 to 101 atoms): 439 to 798 s each on 16 vCPUs (AMD EPYC).", "r²SCAN+rVV10 elastic constants in VASP, with no result: 1,570 s on 16 vCPUs (AMD EPYC).", "HSE06 levels in VASP, 4 runs (96 to 101 atoms): 103 to 265 s each on 16 vCPUs (AMD EPYC).", "r²SCAN optical spectrum in VASP, 4 runs (96 to 101 atoms): 411 to 645 s each on 16 vCPUs (AMD EPYC, Intel Xeon).", "r²SCAN+rVV10 elastic constants in VASP, 5 runs (96 to 101 atoms): 739 to 1,119 s each on 16 vCPUs (AMD EPYC, Intel Xeon)."]}